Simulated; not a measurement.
{"formula": "Mg10Ag3Au3", "space_group": "P-62m", "property": "optical response and colour of a metal", "method": {"name": "r²SCAN", "program": "dft", "known_error": "In our tests on 21 metals, its reflectance near 633 nm missed the measured one by 4 percentage points in the median, but by 19 to 28 in copper, TiN and AuAl₂, and in an earlier test by 38 in VN."}, "notes": ["The spectrum is that of independent particles, without local fields or spin–orbit coupling. The free electrons' damping isn't calculated, but taken as 0.1 eV. The transitions between bands are smeared by 0.1 eV, and their lifetimes, which would smooth peaks and dips, are left out.", "A reflectance is a flat surface's at normal incidence, and the colour is that of its mirror reflection in daylight. They and ε are means over polarisations. The film is free-standing and has that mean ε, and the sunlight is AM1.5G. The sphere is far smaller than the wavelength, and a value for a range is a mean over photon energy.", "The lowest plasmon is taken as the first energy at which ε₁ rises through zero with an ε₂ under 2, or under 5 if that zero is sharp. The strongest peak of energy loss can lie far higher. Over 8 eV ε₁ often grazes zero, so the plasmon can be many eV wide, and another zero could have counted. Its energy hasn't been tested against measurement."], "values": {"unscreened_plasma_energy_of_free_electrons_eV": 5.18, "least_unscreened_plasma_energy_over_polarisations_eV": 4.74, "polarisation_of_plasmon_and_onset": "along c", "lowest_plasmon_eV": 9.31, "interband_onset_eV": null, "reflectance_percent": {"450 nm": 81, "550 nm": 82, "633 nm": 83, "650 nm": 83}, "permittivity_at_633_nm": {"ε1": -23, "ε2": 13}, "interband_ε2": {"0.5 eV": 171, "0.75 eV": 94, "1 eV": 67, "1.25 eV": 34, "1.5 eV": 21, "2 eV": 12, "3 eV": 4.7, "5 eV": 2.4}, "plasmonic_quality_−ε1/ε2_at_633_nm": 1.8, "colour_CIELAB": {"L*": 93, "a*": 0, "b*": 1, "C*": 1}, "sunlight_absorbed_by_an_opaque_piece_percent": 16, "daylight_through_a_10_nm_film_percent": 26, "width_of_hyperbolic_range_eV": 0.0, "absorption_of_a_small_sphere_in_water_um2_per_um3": {"400 to 700 nm": 12, "700 to 1350 nm": 1.8}, "mean_interband_ε2_from_800_to_2500_nm": 70}, "structure": {"cell": {"a": 8.008, "c": 5.576}, "sites": [["Mg", "3f", 0.2479, 0, 0], ["Mg", "3g", 0.7471, 0, 0.5], ["Mg", "4h", "1/3", "2/3", 0.2534], ["Ag", "3f", 0.6035, 0, 0], ["Au", "3g", 0.391, 0, 0.5]], "relaxed_in": "r²SCAN", "starting_structure": "a calculated one from the Alexandria database"}, "ground_state": {"method": "r²SCAN", "program": "dft", "energy_above_hull_meV_per_atom": 44, "magnetic_order": "none"}, "notes_on_the_results": {"notes": ["The free electrons' plasma energy is 5.18 eV (4.7 across c and 6.0 along c). The plasmon is given for light polarised along c, where the crystal conducts best. With the transitions between bands, the lowest plasmon lies at 9.31 eV, where that polarisation's ε₁ rises through zero and ε₂, with the free electrons' part, is 0.94.", "Up to 8 eV, the mean ε₂ of the transitions between bands has a local peak of 2.4 at 5.1 eV. For light polarised along c, the ε₂ of the transitions between bands is already over 1 at 0.3 eV, the lowest energy that is looked at, so no onset is given. A clear window, in which it stays under 1 just above the plasmon, is looked for only where the plasmon lies under 5 eV.", "At 633 nm, depending on the polarisation, it reflects 82% across c and 86% along c, a contrast of 4 points.", "Between 0.5 and 5 eV, a small sphere of it in water absorbs with its most prominent peak at 4.48 eV, where its cross-section for each volume is 273 μm² per μm³ and ε is −3.3 + 1.7i for the polarisation that absorbs most. The sphere's plasmon needs ε₁ near −3.5 and a small ε₂."]}, "run_times": {"this_property": ["r²SCAN single point with independent-particle optics (16 atoms, 288 k-points, 199 bands, k·p interpolation between the k-points): 5.0 min on 4 vCPUs (Intel Xeon)."]}}